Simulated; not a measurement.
{"formula": "Sr2EuReO6", "space_group": "C2/m", "property": "band gap", "method": {"name": "HSE06, without phonons or spin–orbit coupling", "program": "dft", "known_error": "In our one test on a magnet of a 4d or 5d metal HSE06's gap was about 2 eV wider than the measured one, and in 44 magnetic insulators of 3d metals it missed by 0.7 eV on average."}, "notes": ["The least direct gap is taken within one spin.", "HSE06's band edges were sought on its k-mesh, at points where the ground state's bands lie at or near their edges, and where its own levels pointed to a narrower gap. So a place that symmetry doesn't fix is usually taken from those bands, and is only rough.", "HSE06 with spin–orbit coupling isn't set up here for magnets.", "Spin–orbit coupling, which is left out, splits a partly filled f shell, and may change this gap markedly.", "Coordinates of k are in the reciprocal axes of the conventional cell.", "The remaining notes are on the crystal's structure and ground state.", "r²SCAN can make the volume of a compound of divalent Eu 5% too small. It also binds trivalent Eu too weakly, by about 0.6 eV for each Eu atom beyond its usual error, in our test against measurement.", "The magnetic orders were compared without spin–orbit coupling, which is strong on Re, and can change which is lowest.", "r²SCAN can give a metal moments that are too large, or that the real one lacks, and can choose the wrong order."], "caution": "Some of these results are doubtful; see the notes after them.", "structure": {"cell": {"a": 10.037, "b": 5.86, "c": 5.936, "beta": 124.6}, "sites": [["Sr", "4i", 0.2455, 0, 0.7294], ["Eu", "2a", 0, 0, 0], ["Re", "2d", 0, 0.5, 0.5], ["O", "4i", 0.2776, 0, 0.1835], ["O", "8j", 0.0538, 0.2674, 0.3296]], "relaxed_in": "r²SCAN", "starting_structure": "a calculated one, made by putting other elements into a structure from the Materials Project or the Crystallography Open Database and relaxing it with the learned potential PET-OMat"}, "values": {"band_gap_eV": 0.32, "gap_type": "indirect", "valence_top_at": "zone-boundary point k = (1, 0, 0)", "conduction_bottom_at": "near k = (0.8, 0, −0.4)", "least_direct_gap_eV": 0.41, "least_direct_gap_at": "zone-boundary point k = (1, 0, 0)", "band_gap_with_spin_orbit_eV": null}, "ground_state": {"method": "r²SCAN", "program": "dft", "energy_above_hull_meV_per_atom": 15, "band_gap_eV": 0.0, "band_gap_with_spin_orbit_eV": 0.0, "magnetic_order": "ferromagnetic"}, "notes_on_the_results": {"notes": ["Both edges belong to the majority spin.", "HSE06 can hold up moments and open a false gap in a compound of a 4d or 5d metal that is really a metal, as many ruthenates and molybdates are.", "The remaining notes are on the crystal's structure and ground state.", "Another structure of this formula, one built by analogy with a form of Sr₂CaReO₆, in space group P2_1/c, lies 8 meV per atom below the crystal.", "Its Eu has a moment of about 6 μB, which marks it as trivalent, or nearly so. The real trivalent ion has no moment in its ground state, since its orbital moment, which is left out here, cancels its spin. r²SCAN also puts its one empty majority-spin 4f level at or just above the Fermi level, which closes any real gap or makes it far too narrow.", "r²SCAN puts europium's filled 4f states too high, which often closes a gap, and then makes its magnetic order unreliable. In that functional the crystal's electrons nearly fill whole bands, so the real one may well be a semiconductor."]}, "run_times": {"this_property": ["HSE06 single point with band energies, 3 runs (10 atoms, 5×5×5 k-mesh, spin-polarised): from 1.7 min to 2.0 min (both of those: bands at 14 k-points) on 16 vCPUs (Intel Xeon), summing to 5.5 min.", "PBEsol+U single point, 4 runs (10 atoms, 16 k-points, spin-polarised): 8 to 14 s each on 4 vCPUs (Intel Xeon), summing to 46 s.", "PBEsol+U search for the lowest filling of the orbitals (10 atoms, 16 k-points, spin-polarised, light settings): 3.1 min on 4 vCPUs (Intel Xeon).", "PBEsol+U single point (10 atoms, 16 k-points, spin-polarised): 56 s on 4 vCPUs (Intel Xeon).", "Together these used 1.8 vCPU-hours."]}}